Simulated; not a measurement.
{"formula": "NaPrTe2", "space_group": "Fd-3m", "property": "phonon spectrum", "method": {"name": "harmonic phonons by finite displacements in r²SCAN+rVV10", "program": "Our DFT code for the forces and phonopy 4.13 for the interpolation, with our own scripts for the force constants and sums", "known_error": "In our tests of r²SCAN on insulators without moments, the highest optical frequency at Γ, without any longitudinal shift, was typically 1.3% from the measured one (91 crystals) and the entropy at 298 K 1.2% (62), with nine in ten within about 6 and 4%, but one soft polar mode was 30% too low."}, "notes": ["The force constants are from frozen waves at 3 distinct wavevectors, on a superlattice that is at least 18 Å across.", "The LO–TO splitting is from Born charges and ε∞ found by perturbation theory in our DFT code with r²SCAN.", "The optical frequencies at Γ are without the shift of the longitudinal modes.", "The sums over the modes are given whether or not the crystal survives to each temperature, and leave out anharmonicity and thermal expansion.", "The sums also lack the part of the 4f electrons that are held in the core.", "An instability between the calculated wavevectors could be missed, as could a weak one to a uniform strain.", "The Debye temperature is that of a Debye spectrum with the same mean frequency, and can lie far from the usual one, which rests on the sound waves.", "The dispersion's lines are in the reciprocal axes of the conventional cell, and run from Γ up to the wave that doubles the primitive cell. A point with * is interpolated, which is least sure for the lowest branches, and can make a real mode imaginary. At ζ = 0 the longitudinal modes have their shift for that direction.", "Our tests of these vibrations against measurement had no crystal with a partly filled 4f shell in the core.", "The values leave out spin–orbit coupling.", "The remaining notes are on the crystal's structure and ground state.", "Pr is calculated as trivalent, with its 4f electrons held in the core, so their moment and levels are left out. Its PAW file is pslibrary's, regenerated with an added f projector that was set by agreement with VASP.", "The gap in r²SCAN+rVV10 is typically 20 to 30% too narrow, by our tests.", "With spin–orbit coupling a gap in r²SCAN+rVV10 is usually too narrow, so it needn't be nearer the real one than the gap without.", "The ground state's values with spin–orbit coupling are our DFT code's without it, plus the changes that VASP finds in r²SCAN, since our DFT code can't add it with our PAW files that hold 4f electrons in the core."], "caution": "The crystal's structure or ground state is in some doubt; see the notes after the results.", "values": {"has_imaginary_modes": false, "highest_frequency_cm-1": 177, "optical_frequencies_at_gamma_cm-1": [42, 42, 42, 55, 55, 55, 64, 64, 76, 92, 92, 92, 94, 94, 95, 95, 95, 95, 95, 95, 102, 102, 102, 109, 109, 116, 117, 117, 117, 126, 126, 126, 131, 131, 131, 133, 133, 133, 135, 138, 138, 162, 162, 162, 165], "highest_longitudinal_frequency_at_gamma_cm-1": 177, "frequencies_at_zone_boundary_cm-1": {"X": [31, 31, 38, 38, 50, 50, 55, 55, 58, 58, 70, 70, 92, 92, 93, 93, 98, 98, 98, 98, 100, 100, 107, 107, 110, 110, 111, 111, 122, 122, 127, 127, 131, 131, 132, 132, 134, 134, 135, 135, 136, 136, 138, 138, 147, 147, 150, 150], "L": [36, 36, 44, 50, 50, 55, 60, 60, 66, 66, 71, 79, 79, 82, 84, 90, 90, 93, 94, 94, 94, 100, 101, 101, 104, 104, 109, 117, 117, 120, 120, 126, 127, 127, 128, 128, 129, 133, 137, 137, 140, 145, 145, 145, 145, 147, 168, 174]}, "dispersion_cm-1": {"(ζ, 0, 0)": {"ζ = 0": [0, 0, 0, 42, 42, 42, 55, 55, 55, 64, 64, 76, 93, 93, 93, 94, 94, 95, 95, 95, 95, 95, 102, 102, 102, 104, 109, 109, 116, 117, 117, 117, 126, 126, 129, 131, 131, 133, 133, 133, 135, 138, 138, 162, 162, 162, 165, 177], "ζ = 1/2*": [23, 23, 41, 42, 42, 46, 59, 61, 62, 63, 63, 78, 86, 86, 86, 93, 93, 94, 94, 98, 98, 99, 104, 109, 109, 110, 110, 110, 115, 115, 119, 121, 127, 127, 131, 132, 132, 132, 134, 134, 135, 137, 138, 156, 157, 157, 160, 168], "ζ = 1": [31, 31, 38, 38, 50, 50, 55, 55, 58, 58, 70, 70, 92, 92, 93, 93, 98, 98, 98, 98, 100, 100, 107, 107, 110, 110, 111, 111, 122, 122, 127, 127, 131, 131, 132, 132, 134, 134, 135, 135, 136, 136, 138, 138, 147, 147, 150, 150]}, "(ζ, ζ, 0)": {"ζ = 0": [0, 0, 0, 42, 42, 42, 55, 55, 55, 64, 64, 76, 93, 93, 93, 94, 94, 95, 95, 95, 95, 95, 102, 102, 102, 104, 109, 109, 116, 117, 117, 117, 126, 126, 129, 131, 131, 133, 133, 133, 135, 138, 138, 162, 162, 162, 165, 177], "ζ = 1/2*": [32, 35, 45, 46, 47, 51, 56, 60, 61, 67, 70, 79, 79, 85, 87, 87, 89, 94, 95, 95, 102, 104, 104, 105, 106, 108, 109, 113, 114, 117, 121, 126, 127, 128, 128, 130, 132, 134, 134, 137, 137, 138, 140, 148, 148, 159, 160, 169], "ζ = 1": [31, 31, 38, 38, 50, 50, 55, 55, 58, 58, 70, 70, 92, 92, 93, 93, 98, 98, 98, 98, 100, 100, 107, 107, 110, 110, 111, 111, 122, 122, 127, 127, 131, 131, 132, 132, 134, 134, 135, 135, 136, 136, 138, 138, 147, 147, 150, 150]}, "(ζ, ζ, ζ)": {"ζ = 0": [0, 0, 0, 42, 42, 42, 55, 55, 55, 64, 64, 76, 93, 93, 93, 94, 94, 95, 95, 95, 95, 95, 102, 102, 102, 104, 109, 109, 116, 117, 117, 117, 126, 126, 129, 131, 131, 133, 133, 133, 135, 138, 138, 162, 162, 162, 165, 177], "ζ = 1/4*": [23, 23, 35, 43, 47, 47, 59, 59, 63, 63, 63, 79, 84, 84, 88, 91, 91, 94, 94, 95, 100, 102, 102, 104, 104, 106, 107, 112, 112, 117, 117, 120, 126, 126, 130, 130, 132, 133, 134, 137, 137, 138, 138, 157, 157, 158, 166, 176], "ζ = 1/2": [36, 36, 44, 50, 50, 55, 60, 60, 66, 66, 71, 79, 79, 82, 84, 90, 90, 93, 94, 94, 94, 100, 101, 101, 104, 104, 109, 117, 117, 120, 120, 126, 127, 127, 128, 128, 129, 133, 137, 137, 140, 145, 145, 145, 145, 147, 168, 174]}}, "density_of_states": {"bin_width_cm-1": 10, "percent_of_modes": [0, 0, 1, 3, 6, 5, 6, 3, 7, 11, 13, 7, 10, 15, 5, 4, 2, 1]}, "mean_frequency_cm-1": 103, "mean_frequency_by_element_cm-1": {"Na": 128, "Pr": 98, "Te": 93}, "debye_temperature_of_the_mean_frequency_K": 197, "widest_gap_cm-1": 0, "zero_point_energy_meV_per_atom": 19.1, "vibrational_free_energy_meV_per_atom": {"50 K": 18, "100 K": 11, "200 K": -18, "298 K": -59, "600 K": -229, "1000 K": -514}, "vibrational_entropy_J_per_K_mol_atoms": {"50 K": 7.6, "100 K": 19.5, "200 K": 35.0, "298 K": 44.7, "600 K": 61.9, "1000 K": 74.6}, "isochoric_heat_capacity_J_per_K_mol_atoms": {"50 K": 12.9, "100 K": 20.6, "200 K": 23.7, "298 K": 24.4, "600 K": 24.8, "1000 K": 24.9}, "isochoric_specific_heat_at_298_K_J_per_g_K": 0.233, "mean_on_site_force_constant_N_per_m": {"Na": 23, "Pr": 94, "Te": 72}, "rms_displacement_along_one_axis_at_298_K_Å": {"Na": 0.158, "Pr": 0.109, "Te": 0.109}, "rms_displacement_along_one_axis_at_0_K_Å": {"Na": 0.078, "Pr": 0.04, "Te": 0.041}}, "structure": {"origin_choice": 2, "cell": {"a": 12.869}, "sites": [["Na", "16c", 0, 0, 0], ["Pr", "16d", 0.5, 0.5, 0.5], ["Te", "32e", 0.2516, 0.2516, 0.2516]], "relaxed_in": "r²SCAN+rVV10", "starting_structure": "a measured one from the Crystallography Open Database"}, "ground_state": {"method": "r²SCAN+rVV10", "program": "our DFT code", "energy_above_hull_meV_per_atom": 0, "magnetic_order_without_4f_moments": "none"}, "notes_on_the_results": {"notes": ["The zone's boundary is listed only where a wave doubles the cell. The softest mode there has 57% of its kinetic energy on Te and 37% on Pr, and moves the atoms mostly across the wavevector.", "The spectrum has no gap wider than 6 cm⁻¹.", "The remaining notes are on the crystal's structure and ground state.", "The ground state's band edges weren't searched for again with spin–orbit coupling, so its gap with that may be too wide."]}, "run_times": {"this_property": ["Our DFT code, r²SCAN+rVV10 single point (16 atoms, 4×4×4 k-mesh): 19 s on 4 vCPUs (AMD EPYC).", "Our DFT code, r²SCAN+rVV10 single point, 16 runs: from 23 s (16 atoms, 4×4×4 k-mesh) to 78 s (32 atoms, 32 k-points) on 16 vCPUs (AMD EPYC), summing to 13 min.", "Our DFT code, r²SCAN DFPT permittivity and Born charges with their ground state (16 atoms, 4×4×4 k-mesh, 6×6×6 k-mesh for the field's response in a reduced basis): 5.9 min on 16 vCPUs (AMD EPYC).", "phonopy, phonon spectrum and thermal properties from given force constants (16 atoms): 2 s on 4 vCPUs (AMD EPYC).", "phonopy, phonon density of states from given force constants (16 atoms): 2 s on 4 vCPUs (AMD EPYC).", "phonopy, phonon dispersion from given force constants (16 atoms): 2 s on 4 vCPUs (AMD EPYC).", "Together these used 5.1 vCPU-hours."]}}